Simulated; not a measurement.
{"formula": "K3Mo2O7Br", "space_group": "P6_3/mmc", "property": "elastic stiffness", "method": {"name": "r²SCAN, from the stresses under strains of about 1% with the atoms relaxed, at 0 K", "program": "dft", "known_error": "In our tests of r²SCAN on semiconductors and insulators without moments, the bulk modulus was typically 6% from the measured one (167 crystals), and the shear modulus 4%, mostly too high (57)."}, "notes": ["The constants are the independent ones, in Voigt's notation, with x along a and y in the plane of a and b.", "The first three moduli are a polycrystal's, as Hill's means of Reuss's and Voigt's bounds, and they give the sound speeds and the Debye temperature. The hydrostatic bulk modulus is a single crystal's, in the limit of zero pressure. The minimum conductivity is Cahill's estimate of what vibrations alone would carry in the same solid fully disordered, at high temperature, and isn't the crystal's.", "An elastically stable crystal can still have unstable vibrations.", "The remaining notes are on the crystal's structure and ground state.", "In a wide-gap oxide of Ti, V, Nb, Ta, Mo or W, the gap in r²SCAN is typically 0 to 15% below the measured edge of absorption, by our tests."], "values": {"bulk_modulus_GPa": 29.4, "shear_modulus_GPa": 13.2, "young_modulus_GPa": 34.5, "poisson_ratio": 0.3, "elastically_stable": true, "elastic_constants_GPa": {"C11": 40.5, "C12": 17.5, "C13": 18.4, "C33": 91.0, "C44": 10.2}, "density_g_per_cm3": 3.42, "hydrostatic_bulk_modulus_GPa": 27.6, "bulk_modulus_bounds_GPa": [27.6, 31.2], "shear_modulus_bounds_GPa": [12.3, 14.2], "universal_anisotropy_index": 0.93, "bulk_over_shear_modulus": 2.22, "young_moduli_along_x_y_z_GPa": [31.6, 31.6, 79.3], "linear_compressibilities_along_x_y_z_per_TPa": [15.8, 15.8, 4.61], "longitudinal_sound_speed_km_per_s": 3.71, "transverse_sound_speed_km_per_s": 1.97, "mean_sound_speed_km_per_s": 2.2, "debye_temperature_K": 247, "minimum_lattice_thermal_conductivity_W_per_m_K": 0.6}, "structure": {"cell": {"a": 5.997, "c": 15.626}, "sites": [["K", "2c", "1/3", "2/3", 0.25], ["K", "4f", "1/3", "2/3", 0.5409], ["Mo", "4e", 0, 0, 0.13], ["O", "2b", 0, 0, 0.25], ["O", "12k", 0.157, 0.314, 0.0917], ["Br", "2d", "1/3", "2/3", 0.75]], "relaxed_in": "r²SCAN", "starting_structure": "a calculated one from the Materials Project"}, "ground_state": {"method": "r²SCAN", "program": "dft", "energy_above_hull_meV_per_atom": 12, "magnetic_order": "none"}, "run_times": {"this_property": ["r²SCAN relaxation in a fixed cell for the elastic constants, 5 runs (26 atoms, 50 k-points): from 9 s (1 step) to 39 s (7 steps) on 16 vCPUs (AMD EPYC), summing to 1.9 min."]}}